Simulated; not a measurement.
{"formula": "MgCrB14", "space_group": "Imma", "property": "Bader charges", "method": {"name": "r²SCAN, with Bader's analysis of the density", "program": "our DFT code", "known_error": "In our tests on over 100 crystals, our DFT code's and VASP's mean charges of an element differed by 0.01 e in the median, and by about 0.3 e at most, in perchlorates, where our DFT code's match a calculation with all the electrons."}, "notes": ["Sites are numbered by element in the order of the structure's list, and are given only where an element's atoms differ by 0.05 e or more.", "A Bader charge is not an oxidation state: in a salt it's usually smaller, and in an alloy it also counts how the atoms share the space.", "Our own script averages the atoms' charges, and gives any maximum of the density on a bond between two like atoms of a non-metal or metalloid to those atoms.", "Electrons between the atoms, as in an electride, count as an atom's unless the density has a maximum there.", "The remaining notes are on the crystal's structure and ground state.", "r²SCAN puts the magnetic metals Cr, Fe and Co too low in energy beside many of their compounds, so one that has been made can seem unstable, most of all where that element is among its competing phases.", "r²SCAN can give a metal moments that are too large, or that the real one lacks, and can choose the wrong order."], "structure": {"cell": {"a": 5.898, "b": 10.325, "c": 8.129}, "sites": [["Mg", "4e", 0, 0.25, 0.6504], ["Cr", "4c", 0.25, 0.25, 0.25], ["B", "8h", 0, 0.0883, 0.1722], ["B", "8h", 0, 0.1476, 0.3887], ["B", "8h", 0, 0.1668, 0.9681], ["B", "16j", 0.1578, 0.0619, 0.8359], ["B", "16j", 0.247, 0.0809, 0.0448]], "relaxed_in": "r²SCAN", "starting_structure": "a calculated one from the Alexandria database"}, "values": {"mean_charges_e": {"Mg": 1.71, "Cr": 1.15, "B": -0.2}, "charges_of_unlike_sites_e": {"B1": -0.28, "B2": -0.5, "B3": -0.09, "B4": -0.22, "B5": -0.06}, "mean_basin_volumes_Å3": {"Mg": 5.7, "Cr": 8.3, "B": 7.8}}, "ground_state": {"method": "r²SCAN", "program": "our DFT code", "energy_above_hull_meV_per_atom": 68, "magnetic_order": "antiferromagnetic"}, "run_times": {"this_property": ["Our DFT code, r²SCAN single point with Bader charges (32 atoms, 360 k-points, spin-polarised): 75 s on 16 vCPUs (Intel Xeon)."]}}